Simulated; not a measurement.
{"film": "amorphous In–Sn oxide (In:Sn = 9:1)", "defect": "one H in an oxygen vacancy", "series": "Single H atoms in oxygen vacancies in amorphous In–Sn oxide (In:Sn = 9:1), from site to site", "method": "Plane-wave PAW DFT in our DFT code, at the one k-point (¼, ¼, ¼) and at the film's own fixed lattice. r²SCAN found the structures, with the middle of a smooth cutoff at 330 eV in the searches and then at 540 eV. HSE06, DD-PBE0 and HISS are single points at those structures, at 510 eV. DD-PBE0 has 1/ε∞ = 0.242 of exact exchange, by the film's calculated ε∞, and HISS is a double range-separated hybrid. An even number of electrons was relaxed without spin, and then tested for a lower magnetic state in r²SCAN, but in the hybrids only at saddles with a narrow gap. \"HSE06, relaxed\" is no single point, but has each structure converged again in HSE06. At each charge DFT relaxed starting structures about the site, and for a full shell that stayed there a learned potential proposed more. The lowest form at the site was taken, which needn't be the lowest in the cell. Where hops were searched, it then settled, step by step, into any lower minimum that it reaches with its electrons kept, either over less than 0.2 eV or, if that minimum is no hop away, by a way no higher than its lowest hop. Values are for the settled form unless they say otherwise. Only forms with the H on metal were searched, and a hydroxyl beside trapped electrons may lie lower, as one did by 1.1 eV in r²SCAN in a cell of amorphous SnO₂. Further electrons count as the defect's if a metal within 4.2 Å of the H has a good share of them, so their trap may be a new bond beside it. Some starts at −1 moved metals, an O or the H by 1 to 3 Å to make room for one, and how fast such a form arises is unknown. The learned potential followed up only the first round of those starts, and only where that gave a new or lower form. A formation energy has the Fermi level at the conduction edge, counts O from ½O₂ and H from ½H₂ at rest, and has Kumagai and Oba's correction for a charge's images. A level (q/q′) is the Fermi level at which those charges tie. Levels are counted from the same method's conduction edge in the perfect cell, with its atoms at rest, so a negative one is in the gap and a positive one in the band. That edge is at Γ, from a 2×2×2 mesh. Electrons that spread over more than a quarter of the atoms are the band's, and give no value. Atoms' shares and charges, lengths and harmonic wavenumbers are r²SCAN's. A free energy adds the ideal gas and three modes for each atom that comes or goes, and no other change in the film's vibrations or edges. To see whether the glass itself had relaxed, each full shell's form was undone, with any missing O put back in the best of up to 25 holes. A form one hop away wasn't, and may include such a gain. It's the end of one of the lowest few hops, and others may end lower. A metal counts as bonded to O and to H within 2.65 and 2.45 Å for In and 2.6 and 2.35 Å for Sn. A bond to O is broken or made if it passes that by 0.15 Å on both sides. Coordinates are in Å from the O, the vacant site, the H or the middle of two H.", "film's_making": "The film is modelled by 6 cubic and periodic cells of 153 atoms, with no surface and no hydrogen of their own. They're fully oxidised (In at +3, Sn at +4), so no cation dopes them, and they have no carriers. A learned potential cooled each from a melt, at 30 K/ps from 1,900 to 700 K, at no pressure. Its cations began mixed at random, and cells so small can't show whether they would separate. 6 more of this film's cells were dropped for beginning to crystallise. r²SCAN relaxed the cells to zero pressure, though a cube keeps a shear stress, mostly of 1 to 2 GPa, and aged them: it put a vacancy (neutral, and +2) or a proton at each O, or a hydride beside each metal atom, relaxed, undid that and relaxed again, and kept forms that were over 0.04 eV lower with no O–O or metal–metal bond. A wider search can still find lower ones. A sputtered or ALD film isn't made so, and its structure may differ.", "known_errors": "A random sample of defects was repeated, across some tens of amorphous oxides of In or Sn with various other cations. At the same structures, 34 r²SCAN levels differed in VASP by 0.03 eV, and 70 formation energies by 0.05 (root mean squares; 2 and 4% of the gap). From each method's conduction edge, 136 levels lay on average 0.53 eV higher in r²SCAN than in the RPA with G₀W₀'s edge, and 0.38 higher in HSE06 (20 and 14% of G₀W₀'s gap). DD-PBE0's and HISS's differed from the RPA's by 2 and 4% of it (root mean squares), though their gaps are 19 and 23% wider. None of those was a one-electron level, or that of a hydroxyl's own search. The following tests are of the same methods in amorphous In–Ga–Zn oxides, and not in this film. At 34 sites r²SCAN's search was repeated with twice the effort and another seed. Of their 60 forms, 49 kept their energy within 0.05 eV. Seven came out lower, by up to 0.4 eV (about 30% of r²SCAN's gap), and four higher, by up to 0.75. Forms in five compositions were relaxed again in cells eight times as large, in r²SCAN at the lower cutoff and with no new search. Some bare vacancies then gave their electrons to the band, and fell by 0.4 to 1.5 eV (30% of r²SCAN's gap or more), so the small cell can hold forms that a film wouldn't. They were all three neutral ones whose filled level lay within 0.3 eV of the conduction edge, three of 13 from there to 0.7, and seven of nine at +1 within 0.6, but none of 13 deeper forms. With electrons kept at the defect, 39 levels moved by 0.05 eV (root mean square; 4% of that gap), and 81 formation energies by 0.06, but 20 others, in which more than five atoms move over 0.5 Å, by 0.18 (15%). Those tests were made before starts that rearrange the film were added at −1. With about twice the starts, that form's energy then stayed within 0.05 eV at 11 of 16 sites, fell at two, by up to 0.7 eV (about half of r²SCAN's gap), and rose at three, by up to 0.5. In cells eight times as large, 20 forms with two electrons trapped beside one H were relaxed again too. Five of the nine whose filled level lay over r²SCAN's conduction edge or within 0.3 eV of it gave them to the band, but none of 11 deeper ones. With their electrons kept, their levels moved by 0.05 eV (root mean square; 3% of r²SCAN's gap).", "lab_check": "Nothing that this method gives for defects in this film has been checked against measurements. Against six measured amorphous oxides with Sn or Mg, HSE06's gaps were on average 31% too narrow, and HISS's and DD-PBE0's 12 and 15% off (root mean squares). What follows is of the same method in oxides of In, Ga and Zn alone. We found no measured thermodynamic level or formation energy of this defect in an amorphous film, so those and their trends with composition are unchecked. In crystalline ZnO, r²SCAN makes H on an O site a shallow donor, as is observed. Five of hydrogen's harmonic wavenumbers in crystalline ZnO and In₂O₃ were 5.3% from measured ones in r²SCAN (root mean square, with the stretches' anharmonicity taken out), which just misses our bar of 5%. This defect's two were 8% low and 5% high. HSE06's gap of amorphous InGaZnO₄ is 21% under measured ones, and DD-PBE0's and HISS's are 8 to 9% over.", "cell": {"atoms": "In54 Sn6 O93", "side_Å": 12.61, "film's_density_g/cm³": 6.94}, "site": "cell 4, site 101 (In4), an O that was chosen at random, apart from its cell's others", "that_O_in_the_perfect_film": {"its_metals_(and_how_many_O_each_has)": "In at 2.13 Å (5 O), In at 2.14 Å (6 O), In at 2.21 Å (6 O), In at 2.25 Å (6 O)", "Bader_charge_e": -1.28, "electron's_potential_energy_over_the_mean_at_O_eV": -0.27, "atoms_within_3.5_Å_xyz": "O 0.00 0.00 0.00; In -0.50 -0.92 -1.85; In -1.71 1.28 0.13; In 1.15 -0.68 1.76; In 1.48 1.64 -0.44; O -1.45 1.03 -2.15; O 2.54 -0.08 -1.20; O 1.53 1.50 1.86; O -0.30 2.89 0.18; O 1.49 -2.54 0.79; O -2.97 -0.30 0.91; O -0.59 -1.45 2.74; O -1.69 1.42 2.51"}, "cell's_gap_eV": {"r²SCAN": 1.04, "HSE06": 1.98, "DD-PBE0": 2.59, "HISS": 2.89, "HSE06, relaxed": 2.07}, "calculated_static_permittivity_in_the_correction": 17.5, "charges": [{"charge": "+1", "starting_structures": "28", "hydrogen_is": "H on metal", "hydrogen": [{"nearest_O_Å": 2.627, "its_metals": "In at 1.96 Å (5 O), In at 2.07 Å (5 O), In at 2.43 Å (5 O)", "Bader_charge_e": -0.5}], "from_the_chosen_site_Å": 0.47, "film's_change": {"furthest_move": "O by 1.09 Å", "move_over_0.5_Å": "9 O and 3 In", "bonds_broken": "6 In–O", "bonds_made": "8 In–O and 1 Sn–O"}, "atoms_within_3.5_Å_xyz": "H 0.00 0.00 0.00; In -1.45 1.17 -0.59; In 1.41 -0.59 1.40; In 0.22 -0.88 -2.26; O -0.25 1.17 -2.34; In 1.69 1.77 -1.00; O 1.78 1.56 1.36; O 2.24 -0.23 -1.63; O 1.55 -2.30 0.21; O -2.71 -0.05 0.69; O -0.33 -1.36 2.42; O -0.06 2.85 -0.21; O -1.99 -0.89 -1.95; O -1.33 1.46 2.61; Sn -2.16 -0.42 2.71", "H's_wavenumbers_cm⁻¹": [1274, 779, 690], "formation_energy_eV": {"r²SCAN": 2.71, "HSE06": 2.64, "DD-PBE0": 2.92, "HISS": 3.35, "HSE06, relaxed": 2.72}, "of_which_the_images'_correction_in_r²SCAN_eV": 0.09, "to_add_for_a_free_energy_eV": {"note": "Those two gases can't be in equilibrium together. In H₂, water sets a far lower potential for O, which wasn't calculated."}}, {"charge": "0", "starting_structures": "3, of which 3 gave electrons to the conduction band", "no_form": "r²SCAN found none here, and the hybrids weren't tried."}, {"charge": "−1", "starting_structures": "73, of which 63 gave electrons to the conduction band", "hydrogen_is": "H on metal", "hydrogen": [{"nearest_O_Å": 2.663, "its_metals": "In at 1.90 Å (4 O), In at 2.19 Å (5 O), In at 2.21 Å (5 O)", "Bader_charge_e": -0.48}], "trapped_electrons": {"of_the_highest_filled_level": "In with 4 O has 22% (and gains 0.72 e), In with 5 O has 12% (and gains 0.29 e)", "closest_of_those_metals": "In–In at 3.04 Å, against 4.29 in the perfect film"}, "from_the_chosen_site_Å": 0.39, "film's_change": {"furthest_move": "In by 0.99 Å", "move_over_0.5_Å": "1 In and 5 O", "bonds_broken": "2 In–O", "bonds_made": "4 In–O"}, "atoms_within_3.5_Å_xyz": "H 0.00 0.00 0.00; In -1.33 1.31 -0.32; In 1.48 -0.52 1.53; In 0.12 -0.75 -2.07; O 2.22 -0.25 -1.46; O -2.60 -0.06 0.81; O -0.80 1.18 -2.38; O -0.27 -1.26 2.54; O 1.83 1.63 1.49; O 1.70 -2.37 0.53; O -2.02 -1.24 -1.99; O -0.60 3.18 0.23; In 2.81 1.73 -0.71; O -1.29 1.55 2.78", "H's_wavenumbers_cm⁻¹": [1282, 827, 635], "trapped_electrons'_Kohn–Sham_level_eV": {"r²SCAN": 0.16, "HSE06": -0.26, "DD-PBE0": -0.84, "HISS": -0.69, "HSE06, relaxed": -0.45}, "formation_energy_eV": {"r²SCAN": 5.22, "HSE06": 4.83, "DD-PBE0": 4.57, "HISS": 4.8, "HSE06, relaxed": 4.77}, "of_which_the_images'_correction_in_r²SCAN_eV": 0.06, "to_add_for_a_free_energy_eV": {"note": "Those two gases can't be in equilibrium together. In H₂, water sets a far lower potential for O, which wasn't calculated."}}], "level_(+1/−1)_from_the_conduction_edge_eV": {"r²SCAN": 1.26, "HSE06": 1.09, "DD-PBE0": 0.83, "HISS": 0.73, "HSE06, relaxed": 1.02}, "stable_charge_at_the_conduction_edge,_before_any_hop": {"r²SCAN": "+1", "HSE06": "+1", "DD-PBE0": "+1", "HISS": "+1", "HSE06, relaxed": "+1"}, "those_methods_agree_on_it": true, "formation_energy_of_this_site's_vacancy_with_no_H,_before_any_settling_elsewhere,_by_charge_eV": {"+2": {"r²SCAN": 2.18, "HSE06": 2.3, "DD-PBE0": 2.85, "HISS": 3.54}, "0": {"r²SCAN": 3.58, "HSE06": 3.34, "DD-PBE0": 3.38, "HISS": 4.02, "HSE06, relaxed": 3.37}}, "energy_of_filling_it_from_H₂,_for_each_H,_with_electrons_at_the_conduction_edge_eV": {"from charge 0 to +1": {"r²SCAN": -0.87, "HSE06": -0.7, "DD-PBE0": -0.46, "HISS": -0.67, "HSE06, relaxed": -0.64}, "from charge +2 to +1": {"r²SCAN": 0.52, "HSE06": 0.34, "DD-PBE0": 0.07, "HISS": -0.19}}, "notes": ["At charge +1, the film doesn't go back once the defect is undone, but in r²SCAN stays 0.05 eV over where it began.", "At charge −1, in r²SCAN and HSE06, the highest filled level lies over the conduction edge or within 0.3 eV of it, so in a larger cell the band may take its electrons."], "note_on_the_runs": "A run of rough relaxations has up to four, with the time of all and the steps of the longest.", "run_times": ["rough r²SCAN relaxations of a search, in our DFT code, 47 runs (153 atoms): 58 to 1,648 s each on 4 vCPUs (AMD EPYC, Intel Xeon).", "relaxations with a learned potential, and not DFT, 2 runs (153 atoms): 6 to 7 s each on one shared H100.", "r²SCAN relaxation and single point, in our DFT code, 4 runs (153 atoms): 145 to 573 s each on 8 vCPUs (AMD EPYC, Intel Xeon).", "single points in HSE06, DD-PBE0, HISS, with the search for lower states, in our DFT code, 3 runs (153 atoms): 34 to 64 s each on one H100.", "HSE06 relaxation and single point, in our DFT code, 3 runs (153 atoms): 22 to 23 s each on one H100.", "r²SCAN force constants by finite differences, in our DFT code, 3 runs (153 atoms): 153 to 367 s each on 8 vCPUs (AMD EPYC, Intel Xeon).", "the molecule O₂ in each method, in our DFT code (2 atoms): 290 s on 8 vCPUs (AMD EPYC).", "the molecule H₂ in each method, in our DFT code (2 atoms): 97 s on 8 vCPUs (AMD EPYC).", "single points in r²SCAN, HSE06, DD-PBE0, HISS, with the search for lower states, in our DFT code (153 atoms): 103 s on one H100.", "single points in HSE06, with the search for lower states, in our DFT code (153 atoms): 47 s on one H100."]}